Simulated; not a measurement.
{"formula": "BaSrNF", "space_group": "R3m", "property": "Seebeck coefficient against doping and temperature", "of": {"carriers": "holes"}, "method": {"name": "Boltzmann equation at a constant relaxation time, on r²SCAN's bands with spin–orbit coupling", "program": "The DFT code and BoltzTraP2 26.3.1", "known_error": "In our only tests with gaps over 1 eV in r²SCAN, on three oxides and TiCoSb, whose gaps reach 2.2 eV, it fell short of all 14 measured coefficients, typically by a third."}, "notes": ["BoltzTraP2 interpolated the bands from 159 k-points that symmetry leaves distinct, and misses further points near the edges by about 1 meV.", "Each mass is that of one parabolic band with as many holes and the same conductivity or Seebeck coefficient.", "The values without an axis are for grains of all orientations side by side.", "While one sign of carrier conducts, the coefficient depends on how the relaxation time changes with energy, and not on its length. The second set of values has scattering in proportion to the density of states, which in doped crystals missed measurements by more, nearly always falling short, and sometimes had the wrong sign.", "Doping only moves the Fermi level in the static crystal's bands, which is crude at 10²¹ per cm³. Phonon drag and polarons are left out, and whether the crystal can be so doped or so heated isn't calculated.", "The remaining notes are on the crystal's structure and ground state.", "The gap in r²SCAN is typically 20 to 30% too narrow, by our tests."], "caution": "Some of these results are doubtful; see the notes after them.", "values": {"net_doping_per_cm3": [1e+18, 1e+19, 1e+20, 1e+21], "seebeck_coefficient_microvolt_per_K": {"300 K": [852, 653, 455, 257], "600 K": [904, 706, 507, 309], "900 K": [928, 730, 532, 333]}, "seebeck_coefficient_with_scattering_by_density_of_states_microvolt_per_K": {"300 K": [814, 616, 418, 228], "600 K": [900, 701, 503, 307], "900 K": [948, 750, 552, 355]}, "seebeck_coefficient_by_axis_microvolt_per_K": {"a": {"300 K": [853, 654, 456, 257], "600 K": [904, 705, 507, 308], "900 K": [928, 730, 531, 332]}, "c": {"300 K": [829, 631, 433, 240], "600 K": [912, 714, 515, 318], "900 K": [940, 742, 544, 345]}}, "conductivity_over_relaxation_time_1e18_per_ohm_m_s": {"300 K": [0.0027, 0.027, 0.27, 2.6], "600 K": [0.0019, 0.019, 0.19, 1.8], "900 K": [0.0015, 0.015, 0.15, 1.5]}, "conductivity_over_relaxation_time_by_axis_1e18_per_ohm_m_s": {"a": {"300 K": [0.0039, 0.039, 0.39, 3.7], "600 K": [0.0027, 0.027, 0.27, 2.6], "900 K": [0.0021, 0.021, 0.21, 2.1]}, "c": {"300 K": [0.00037, 0.0037, 0.036, 0.33], "600 K": [0.00025, 0.0025, 0.025, 0.24], "900 K": [0.0002, 0.002, 0.02, 0.2]}}, "fermi_level_below_the_valence_band_top_eV": {"300 K": [-0.2, -0.14, -0.08, -0.02], "600 K": [-0.45, -0.33, -0.22, -0.09], "900 K": [-0.72, -0.54, -0.36, -0.18]}, "conductivity_mass_in_electron_masses": {"300 K": [10, 10, 10, 11], "600 K": [15, 15, 15, 15], "900 K": [19, 19, 19, 19]}, "seebeck_mass_in_electron_masses": {"300 K": [16, 16, 16, 15], "600 K": [12, 12, 12, 12], "900 K": [9.7, 9.7, 9.7, 9.5]}, "highest_power_factor_over_relaxation_time_1e10_W_per_m_K2_s": {"300 K": 17, "600 K": 17, "900 K": 16}, "doping_at_that_power_factor_per_cm3": {"300 K": 1e+21, "600 K": 1e+21, "900 K": 1e+21}, "seebeck_coefficient_at_that_power_factor_microvolt_per_K": {"300 K": 257, "600 K": 309, "900 K": 333}, "gap_of_these_bands_eV": 2.21}, "structure": {"cell": {"a": 3.795, "c": 19.904}, "sites": [["Ba", "3a", 0, 0, 0], ["Sr", "3a", 0, 0, 0.1864], ["N", "3a", 0, 0, 0.5921], ["F", "3a", 0, 0, 0.776]], "relaxed_in": "r²SCAN", "starting_structure": "a calculated one from the Alexandria database"}, "ground_state": {"method": "r²SCAN", "program": "dft", "energy_above_hull_meV_per_atom": 16, "magnetic_order": "none"}, "notes_on_the_results": {"notes": ["The holes are so heavy that they may hop rather than move in bands, which the calculation assumes.", "The bands have a gap of 2.21 eV, against a gap of 2.24 eV without spin–orbit coupling.", "Within 0.3 eV of their top, the valence bands have maxima at a point near k = (0.44, 0.13, 0.5) (6 valleys, in one spin–orbit branch), at the zone-boundary point k = (0, 0.5, 1) (3 valleys, in one spin–orbit branch, 0.02 eV lower), at a point near k = (0.33, 0.33, 0.5) (2 valleys, in one spin–orbit branch, 0.04 eV lower), at a point near k = (0.33, 0.33, 0.31) (2 valleys, in one spin–orbit branch, 0.10 eV lower) and further off at other points. Here k is in the reciprocal axes of the conventional cell. Valleys with a barrier of under 15 meV between them count as one. Where the coupling parts the spins, a valley that is named for a point may lie beside it.", "The highest power factor is sought among the dopings of 10¹⁷ to 10²¹ per cm³ that give the coefficient the carriers' own sign, and leave the Fermi level within 0.5 eV of the gap. At 300, 600 and 900 K it is still rising at one of those limits."]}, "run_times": {"this_property": ["r²SCAN+SOC single point with band energies, 2 runs (4 atoms, 108 k-points): 14 s (bands at 22 k-points) and 23 s (bands at 58 k-points) on 4 vCPUs (Intel Xeon).", "r²SCAN+SOC single point with band energies (4 atoms, 108 k-points, bands at 115 k-points): 8 s on 16 vCPUs (Intel Xeon).", "BoltzTraP2, band interpolation and Boltzmann transport (4 atoms, 10 bands, 159 irreducible k-points): 11 s on 4 vCPUs (AMD EPYC).", "BoltzTraP2, band interpolation and search for valleys (4 atoms, 10 bands, 159 irreducible k-points): 5 s on 4 vCPUs (AMD EPYC).", "Together these used 5.7 vCPU-minutes."]}}